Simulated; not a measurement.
{"material": "amorphous Ta₀.₆Dy₀.₄O₂.₁ on GaN", "family": "amorphous insulators on GaN and silicon carbide", "design": {"channel": "GaN", "host": "Ta", "guest": "Dy", "share": 0.4, "nitrogen": 0}, "what": "one periodic stack of partly crystallised Ta₀.₆Dy₀.₄O₂.₁ and GaN(0001), with two interfaces", "formula": "Dy13Ga120Ta19H18N120O76", "method": "Quenched from the melt with the learned potential PET-MAD, and partly relaxed in r²SCAN (our DFT code) with the channel's inner planes held. The barriers use this stack's line-up, HSE06 edges for the channel, and dielectric-dependent PBE0 edges for the vibrating glass. The channel is two mirrored halves, whose backs are capped with hydrogen and face each other across a gap.", "check_against_measurements": {"summary": "Barriers for holes were compared with 18 photoemission values from three groups, mostly of simple oxides on GaN. A change of insulator within one group's values was 0.63 eV off, against 1.03 eV for predicting no change, but among the metal oxides alone it was hardly better than predicting no change. Barriers for electrons failed the same check (1.6 eV off, no better than no change), and oxynitrides, the interface's own dipole and the other properties are unchecked.", "properties": {"barrier for holes": {"bar": "missed, with an error in a change of 0.63 eV, where 0.5 was allowed and predicting no change gives 1.03", "least_change_taken_as_resolved": "0.65 eV"}}, "failed": {"barrier for electrons": "an error in a change of 1.63 eV, against a bar of 0.50 and 1.60 for predicting no change"}}, "known_limit": "Against 12 measured cases on GaN and SiC, ten of this method's conduction edges were within about 0.8 eV, as often high as low. MgO's was about 3 eV too low, and that of an oxide of Al and Ti 1.5 eV too high. So a change in the barrier for electrons between insulators was no better than predicting none. Where our DFT code holds a lanthanide's 4f shell in the core, it uses pslibrary's PAW files with an added f projector. That projector was set by agreement with VASP, so a repeat in VASP isn't wholly independent.", "caveats": ["The learned potential treated Dy as Y. DFT has Dy with its 4f shell in the core, so the edges leave out any 4f levels.", "By our own rule, a cell is partly crystallised if its cations' strongest Bragg peak is over half a perfect crystal's. Glassy ones have 0.15 to 0.4 of it, and some lie between.", "The hybrid's gaps of these glasses can miss those of real films by about 2 eV either way. Silica's is 9.9 eV against a measured 8.9 (Afanas'ev and Stesmans, 2000), and MgO's barriers on GaN are 2.3 eV for holes and 0.1 for electrons, against a measured 1.2 and 2.8 (Supardan and colleagues, 2019)."], "against_photoemission": "This very pair wasn't compared. In the check's Ta₂O₅ on GaN, the insulator's conduction edge over the channel's valence edge is 0.78 eV above one group's measured value, and the barrier for holes is 0.44 eV above one group's measured value. This design may miss by another amount.", "quench_ps": 13.8, "partly_crystallised": true, "strongest_bragg_peak_of_the_cations": 0.544, "barriers_ev": {"electrons": 1.359, "holes": 1.442}, "r2scan_gap_at_one_k_point_ev": 2.374, "largest_force_left_ev_angstrom": 0.25, "structure_from_learned_potential": {"lattice_angstrom": [[9.567, 5.524, 0.0], [-9.567, 5.524, 0.0], [0.0, 0.0, 45.264]], "sites_fractional": [["Ga", 0.0014, 0.5, 0.6183], ["Ga", 0.1701, 0.8354, 0.6225], ["Ga", 0.0063, 0.0054, 0.6191], ["Ga", 0.1644, 0.3346, 0.6174], ["Ga", 0.3354, 0.6698, 0.6208], ["Ga", 0.3344, 0.1702, 0.6205], ["Ga", 0.4985, 0.5009, 0.6194], ["Ga", 0.6722, 0.8343, 0.6188], ["Ga", 0.5004, 0.0027, 0.6182], ["Ga", 0.6699, 0.3374, 0.618], ["Ga", 0.8363, 0.6654, 0.621], ["Ga", 0.8348, 0.1657, 0.6191], ["N", 0.17, 0.6696, 0.6064], ["N", 0.3331, 0.0031, 0.6061], ["N", 0.1707, 0.1701, 0.6043], ["N", 0.3318, 0.503, 0.6054], ["N", 0.5035, 0.8358, 0.606], ["N", 0.5012, 0.3352, 0.6062], ["N", 0.6701, 0.6653, 0.6057], ["N", 0.8373, 0.0007, 0.6055], ["N", 0.6684, 0.1688, 0.605], ["N", 0.8351, 0.5023, 0.6047], ["N", 0.002, 0.834, 0.607], ["N", 0.997, 0.3321, 0.6045], ["Ga", 0.1677, 0.6678, 0.563], ["Ga", 0.3325, 0.0003, 0.5629], ["Ga", 0.1674, 0.1667, 0.562], ["Ga", 0.3332, 0.5009, 0.5624], ["Ga", 0.5002, 0.8333, 0.5626], ["Ga", 0.4996, 0.3332, 0.5626], ["Ga", 0.6677, 0.6662, 0.5627], ["Ga", 0.8341, 0.0001, 0.5623], ["Ga", 0.6671, 0.167, 0.5622], ["Ga", 0.8336, 0.5008, 0.5621], ["Ga", 0.0004, 0.8329, 0.5634], ["Ga", 0.9993, 0.333, 0.5619], ["N", 0.0, 0.5, 0.5484], ["N", 0.1667, 0.8333, 0.5484], ["N", 0.0, 0.0, 0.5484], ["N", 0.1667, 0.3333, 0.5484], ["N", 0.3333, 0.6667, 0.5484], ["N", 0.3333, 0.1667, 0.5484], ["N", 0.5, 0.5, 0.5484], ["N", 0.6667, 0.8333, 0.5484], ["N", 0.5, 0.0, 0.5484], ["N", 0.6667, 0.3333, 0.5484], ["N", 0.8333, 0.6667, 0.5484], ["N", 0.8333, 0.1667, 0.5484], ["Ga", 0.0, 0.5, 0.5051], ["Ga", 0.1667, 0.8333, 0.5051], ["Ga", 0.0, 0.0, 0.5051], ["Ga", 0.1667, 0.3333, 0.5051], ["Ga", 0.3333, 0.6667, 0.5051], ["Ga", 0.3333, 0.1667, 0.5051], ["Ga", 0.5, 0.5, 0.5051], ["Ga", 0.6667, 0.8333, 0.5051], ["Ga", 0.5, 0.0, 0.5051], ["Ga", 0.6667, 0.3333, 0.5051], ["Ga", 0.8333, 0.6667, 0.5051], ["Ga", 0.8333, 0.1667, 0.5051], ["N", 0.1667, 0.6667, 0.491], ["N", 0.3333, 1.0, 0.491], ["N", 0.1667, 0.1667, 0.491], ["N", 0.3333, 0.5, 0.491], ["N", 0.5, 0.8333, 0.491], ["N", 0.5, 0.3333, 0.491], ["N", 0.6667, 0.6667, 0.491], ["N", 0.8333, 1.0, 0.491], ["N", 0.6667, 0.1667, 0.491], ["N", 0.8333, 0.5, 0.491], ["N", 0.0, 0.8333, 0.491], ["N", 1.0, 0.3333, 0.491], ["Ga", 0.1667, 0.6667, 0.4477], ["Ga", 0.3333, 1.0, 0.4477], ["Ga", 0.1667, 0.1667, 0.4477], ["Ga", 0.3333, 0.5, 0.4477], ["Ga", 0.5, 0.8333, 0.4477], ["Ga", 0.5, 0.3333, 0.4477], ["Ga", 0.6667, 0.6667, 0.4477], ["Ga", 0.8333, 1.0, 0.4477], ["Ga", 0.6667, 0.1667, 0.4477], ["Ga", 0.8333, 0.5, 0.4477], ["Ga", 0.0, 0.8333, 0.4477], ["Ga", 1.0, 0.3333, 0.4477], ["N", 0.0, 0.5, 0.4336], ["N", 0.1667, 0.8333, 0.4336], ["N", 0.0, 0.0, 0.4336], ["N", 0.1667, 0.3333, 0.4336], ["N", 0.3333, 0.6667, 0.4336], ["N", 0.3333, 0.1667, 0.4336], ["N", 0.5, 0.5, 0.4336], ["N", 0.6667, 0.8333, 0.4336], ["N", 0.5, 0.0, 0.4336], ["N", 0.6667, 0.3333, 0.4336], ["N", 0.8333, 0.6667, 0.4336], ["N", 0.8333, 0.1667, 0.4336], ["Ga", 0.0, 0.5, 0.3904], ["Ga", 0.1667, 0.8333, 0.3904], ["Ga", 0.0, 0.0, 0.3904], ["Ga", 0.1667, 0.3333, 0.3904], ["Ga", 0.3333, 0.6667, 0.3904], ["Ga", 0.3333, 0.1667, 0.3904], ["Ga", 0.5, 0.5, 0.3904], ["Ga", 0.6667, 0.8333, 0.3904], ["Ga", 0.5, 0.0, 0.3904], ["Ga", 0.6667, 0.3333, 0.3904], ["Ga", 0.8333, 0.6667, 0.3904], ["Ga", 0.8333, 0.1667, 0.3904], ["N", 0.1667, 0.6667, 0.3762], ["N", 0.3333, 1.0, 0.3762], ["N", 0.1667, 0.1667, 0.3762], ["N", 0.3333, 0.5, 0.3762], ["N", 0.5, 0.8333, 0.3762], ["N", 0.5, 0.3333, 0.3762], ["N", 0.6667, 0.6667, 0.3762], ["N", 0.8333, 1.0, 0.3762], ["N", 0.6667, 0.1667, 0.3762], ["N", 0.8333, 0.5, 0.3762], ["N", 0.0, 0.8333, 0.3762], ["N", 1.0, 0.3333, 0.3762], ["H", 0.3333, 1.0, 0.3537], ["H", 0.1667, 0.1667, 0.3537], ["H", 0.3333, 0.5, 0.3537], ["H", 0.5, 0.8333, 0.3537], ["H", 0.6667, 0.6667, 0.3537], ["H", 0.6667, 0.1667, 0.3537], ["H", 0.8333, 0.5, 0.3537], ["H", 0.0, 0.8333, 0.3537], ["H", 1.0, 0.3333, 0.3537], ["Ga", 0.0036, 0.5027, 0.0012], ["Ga", 0.1703, 0.8322, 0.0015], ["Ga", 0.0067, 0.999, 0.9996], ["Ga", 0.1723, 0.3325, 0.9992], ["Ga", 0.338, 0.6653, 0.9975], ["Ga", 0.3374, 0.1691, 0.9993], ["Ga", 0.5083, 0.5039, 0.998], ["Ga", 0.672, 0.8358, 0.0026], ["Ga", 0.5014, 0.9979, 0.0005], ["Ga", 0.6701, 0.3321, 0.0021], ["Ga", 0.8387, 0.6719, 0.999], ["Ga", 0.8395, 0.1695, 0.0016], ["N", 0.1721, 0.6657, 0.0143], ["N", 0.3376, 0.0022, 0.0136], ["N", 0.1702, 0.1659, 0.0143], ["N", 0.3391, 0.4988, 0.0129], ["N", 0.5019, 0.832, 0.0143], ["N", 0.5039, 0.3352, 0.0138], ["N", 0.6715, 0.6688, 0.0143], ["N", 0.8418, 0.0036, 0.0143], ["N", 0.6693, 0.1642, 0.0149], ["N", 0.8358, 0.5035, 0.014], ["N", 0.0038, 0.834, 0.015], ["N", 0.0061, 0.3355, 0.014], ["Ga", 0.1681, 0.6666, 0.0572], ["Ga", 0.334, 0.0009, 0.0571], ["Ga", 0.167, 0.1665, 0.0571], ["Ga", 0.3344, 0.5, 0.0563], ["Ga", 0.4993, 0.8324, 0.0573], ["Ga", 0.4999, 0.3339, 0.057], ["Ga", 0.6671, 0.6661, 0.0573], ["Ga", 0.8352, 0.0007, 0.0576], ["Ga", 0.6667, 0.1659, 0.0578], ["Ga", 0.834, 0.5013, 0.0573], ["Ga", 0.0001, 0.8334, 0.0575], ["Ga", 0.0016, 0.3339, 0.0573], ["N", 0.0, 0.5, 0.0715], ["N", 0.1667, 0.8333, 0.0715], ["N", 0.0, 0.0, 0.0715], ["N", 0.1667, 0.3333, 0.0715], ["N", 0.3333, 0.6667, 0.0715], ["N", 0.3333, 0.1667, 0.0715], ["N", 0.5, 0.5, 0.0715], ["N", 0.6667, 0.8333, 0.0715], ["N", 0.5, 0.0, 0.0715], ["N", 0.6667, 0.3333, 0.0715], ["N", 0.8333, 0.6667, 0.0715], ["N", 0.8333, 0.1667, 0.0715], ["Ga", 0.0, 0.5, 0.1148], ["Ga", 0.1667, 0.8333, 0.1148], ["Ga", 0.0, 0.0, 0.1148], ["Ga", 0.1667, 0.3333, 0.1148], ["Ga", 0.3333, 0.6667, 0.1148], ["Ga", 0.3333, 0.1667, 0.1148], ["Ga", 0.5, 0.5, 0.1148], ["Ga", 0.6667, 0.8333, 0.1148], ["Ga", 0.5, 0.0, 0.1148], ["Ga", 0.6667, 0.3333, 0.1148], ["Ga", 0.8333, 0.6667, 0.1148], ["Ga", 0.8333, 0.1667, 0.1148], ["N", 0.1667, 0.6667, 0.1289], ["N", 0.3333, 1.0, 0.1289], ["N", 0.1667, 0.1667, 0.1289], ["N", 0.3333, 0.5, 0.1289], ["N", 0.5, 0.8333, 0.1289], ["N", 0.5, 0.3333, 0.1289], ["N", 0.6667, 0.6667, 0.1289], ["N", 0.8333, 1.0, 0.1289], ["N", 0.6667, 0.1667, 0.1289], ["N", 0.8333, 0.5, 0.1289], ["N", 0.0, 0.8333, 0.1289], ["N", 1.0, 0.3333, 0.1289], ["Ga", 0.1667, 0.6667, 0.1721], ["Ga", 0.3333, 1.0, 0.1721], ["Ga", 0.1667, 0.1667, 0.1721], ["Ga", 0.3333, 0.5, 0.1721], ["Ga", 0.5, 0.8333, 0.1721], ["Ga", 0.5, 0.3333, 0.1721], ["Ga", 0.6667, 0.6667, 0.1721], ["Ga", 0.8333, 1.0, 0.1721], ["Ga", 0.6667, 0.1667, 0.1721], ["Ga", 0.8333, 0.5, 0.1721], ["Ga", 0.0, 0.8333, 0.1721], ["Ga", 1.0, 0.3333, 0.1721], ["N", 0.0, 0.5, 0.1863], ["N", 0.1667, 0.8333, 0.1863], ["N", 0.0, 0.0, 0.1863], ["N", 0.1667, 0.3333, 0.1863], ["N", 0.3333, 0.6667, 0.1863], ["N", 0.3333, 0.1667, 0.1863], ["N", 0.5, 0.5, 0.1863], ["N", 0.6667, 0.8333, 0.1863], ["N", 0.5, 0.0, 0.1863], ["N", 0.6667, 0.3333, 0.1863], ["N", 0.8333, 0.6667, 0.1863], ["N", 0.8333, 0.1667, 0.1863], ["Ga", 0.0, 0.5, 0.2295], ["Ga", 0.1667, 0.8333, 0.2295], ["Ga", 0.0, 0.0, 0.2295], ["Ga", 0.1667, 0.3333, 0.2295], ["Ga", 0.3333, 0.6667, 0.2295], ["Ga", 0.3333, 0.1667, 0.2295], ["Ga", 0.5, 0.5, 0.2295], ["Ga", 0.6667, 0.8333, 0.2295], ["Ga", 0.5, 0.0, 0.2295], ["Ga", 0.6667, 0.3333, 0.2295], ["Ga", 0.8333, 0.6667, 0.2295], ["Ga", 0.8333, 0.1667, 0.2295], ["N", 0.1667, 0.6667, 0.2437], ["N", 0.3333, 1.0, 0.2437], ["N", 0.1667, 0.1667, 0.2437], ["N", 0.3333, 0.5, 0.2437], ["N", 0.5, 0.8333, 0.2437], ["N", 0.5, 0.3333, 0.2437], ["N", 0.6667, 0.6667, 0.2437], ["N", 0.8333, 1.0, 0.2437], ["N", 0.6667, 0.1667, 0.2437], ["N", 0.8333, 0.5, 0.2437], ["N", 0.0, 0.8333, 0.2437], ["N", 1.0, 0.3333, 0.2437], ["H", 0.3333, 1.0, 0.2662], ["H", 0.1667, 0.1667, 0.2662], ["H", 0.3333, 0.5, 0.2662], ["H", 0.5, 0.8333, 0.2662], ["H", 0.6667, 0.6667, 0.2662], ["H", 0.6667, 0.1667, 0.2662], ["H", 0.8333, 0.5, 0.2662], ["H", 0.0, 0.8333, 0.2662], ["H", 1.0, 0.3333, 0.2662], ["O", 0.4513, 0.5407, 0.8386], ["O", 0.0694, 0.6859, 0.9115], ["Ta", 0.6667, 0.9997, 0.9405], ["Ta", 0.0279, 0.8128, 0.9333], ["Dy", 0.0616, 0.2787, 0.7494], ["Dy", 0.2836, 0.0694, 0.8714], ["O", 0.1805, 0.2711, 0.8505], ["Dy", 0.7022, 0.9052, 0.7411], ["O", 0.5312, 0.8431, 0.7716], ["O", 0.1852, 0.8246, 0.854], ["O", 0.8126, 0.7906, 0.7197], ["Ta", 0.5176, 0.6827, 0.6803], ["O", 0.9945, 0.3796, 0.9112], ["O", 0.0361, 0.9968, 0.9581], ["O", 0.0648, 0.2906, 0.7993], ["O", 0.1272, 0.3033, 0.6571], ["O", 0.3372, 0.7204, 0.8834], ["O", 0.5871, 0.9271, 0.8475], ["O", 0.7945, 0.129, 0.6594], ["O", 0.0517, 0.1736, 0.9055], ["Ta", 0.7337, 0.6255, 0.7441], ["O", 0.856, 0.7111, 0.9586], ["O", 0.1896, 0.9093, 0.7186], ["O", 0.3273, 0.2481, 0.9045], ["O", 0.0347, 0.0249, 0.6596], ["O", 0.7576, 0.3598, 0.7919], ["O", 0.2314, 0.3514, 0.7123], ["O", 0.7077, 0.1604, 0.9117], ["O", 0.5032, 0.0273, 0.6592], ["O", 0.528, 0.5759, 0.716], ["Dy", 0.723, 0.2479, 0.7496], ["O", 0.8712, 0.1563, 0.8635], ["O", 0.0811, 0.6509, 0.8008], ["Dy", 0.6799, 0.7067, 0.9271], ["O", 0.5543, 0.5205, 0.9581], ["O", 0.8691, 0.7432, 0.9029], ["Dy", 0.5434, 0.2397, 0.8124], ["O", 0.5251, 0.8191, 0.7089], ["O", 0.371, 0.0441, 0.7622], ["O", 0.8587, 0.6508, 0.6623], ["O", 0.6772, 0.7261, 0.7709], ["O", 0.1839, 0.8457, 0.6627], ["O", 0.6763, 0.3146, 0.9613], ["Ta", 0.0777, 0.6611, 0.7562], ["Ta", 0.3973, 0.4201, 0.8702], ["Ta", 0.8729, 0.5074, 0.6866], ["O", 0.4414, 0.2837, 0.8539], ["O", 0.2742, 0.7701, 0.7538], ["O", 0.6957, 0.8651, 0.9617], ["O", 0.3821, 0.9991, 0.8204], ["O", 0.6855, 0.3369, 0.6597], ["O", 0.3198, 0.4713, 0.7659], ["O", 0.0884, 0.071, 0.7143], ["O", 0.0189, 0.6342, 0.7127], ["O", 0.1109, 0.8727, 0.7769], ["Dy", 0.9593, 0.4175, 0.8093], ["O", 0.3423, 0.2614, 0.7996], ["O", 0.9105, 0.7007, 0.8354], ["Ta", 0.8359, 0.3452, 0.9364], ["O", 0.1201, 0.0113, 0.829], ["O", 0.3671, 0.6997, 0.6624], ["Ta", 0.0519, 0.3094, 0.8773], ["O", 0.4778, 0.5195, 0.6587], ["Ta", 0.169, 0.1621, 0.9347], ["Dy", 0.9099, 0.594, 0.8788], ["Ta", 0.4066, 0.4145, 0.7388], ["Dy", 0.5302, 0.3495, 0.9317], ["Ta", 0.6776, 0.0944, 0.87], ["O", 0.765, 0.4303, 0.9103], ["O", 0.511, 0.9819, 0.959], ["Ta", 0.1795, 0.2032, 0.6812], ["O", 0.3517, 0.223, 0.7326], ["O", 0.249, 0.4467, 0.8905], ["Dy", 0.4746, 0.6465, 0.7957], ["O", 0.1525, 0.8164, 0.9616], ["O", 0.8923, 0.6446, 0.7619], ["O", 0.5945, 0.0918, 0.7843], ["O", 0.3629, 0.759, 0.815], ["O", 0.0267, 0.469, 0.7583], ["O", 0.547, 0.5172, 0.897], ["O", 0.9843, 0.4879, 0.6582], ["Ta", 0.1637, 0.1906, 0.8107], ["O", 0.68, 0.2328, 0.848], ["Ta", 0.6754, 0.175, 0.6785], ["Ta", 0.0801, 0.8151, 0.8195], ["O", 0.3418, 0.1904, 0.9585], ["Dy", 0.2086, 0.5929, 0.9219], ["Ta", 0.209, 0.0393, 0.7476], ["O", 0.6733, 0.8082, 0.6594], ["Ta", 0.3852, 0.8462, 0.8541], ["O", 0.1627, 0.2978, 0.9588], ["O", 0.7287, 0.4937, 0.7147], ["O", 0.8407, 0.1362, 0.7464], ["O", 0.3239, 0.1981, 0.6615], ["O", 0.8245, 0.1694, 0.9595], ["O", 0.1, 0.109, 0.7707], ["Dy", 0.3596, 0.8788, 0.694], ["O", 0.6489, 0.8976, 0.9067], ["O", 0.0137, 0.4444, 0.8562], ["O", 0.5654, 0.4546, 0.7626], ["O", 0.8242, 0.3229, 0.7041], ["Dy", 0.0081, 0.8542, 0.6888], ["O", 0.5783, 0.0916, 0.714], ["O", 0.3394, 0.6529, 0.958], ["Ta", 0.4215, 0.9227, 0.7841], ["O", 0.1474, 0.9814, 0.9109], ["O", 0.4544, 0.0189, 0.8783], ["O", 0.9781, 0.4813, 0.9605]]}, "structure_after_r2scan": {"lattice_angstrom": [[9.567, 5.524, 0.0], [-9.567, 5.524, 0.0], [0.0, 0.0, 45.264]], "sites_fractional": [["Ga", 0.0001, 0.4972, 0.6191], ["Ga", 0.1683, 0.8332, 0.6233], ["Ga", 0.0047, 0.0028, 0.6192], ["Ga", 0.1643, 0.3308, 0.6191], ["Ga", 0.3382, 0.6683, 0.6223], ["Ga", 0.3317, 0.168, 0.6218], ["Ga", 0.4992, 0.5011, 0.62], ["Ga", 0.6706, 0.8334, 0.6188], ["Ga", 0.4979, 0.9987, 0.6175], ["Ga", 0.6668, 0.3329, 0.6179], ["Ga", 0.8311, 0.6601, 0.6203], ["Ga", 0.8331, 0.1625, 0.6191], ["N", 0.1705, 0.6673, 0.6075], ["N", 0.3306, 0.001, 0.6065], ["N", 0.1695, 0.1676, 0.6047], ["N", 0.3312, 0.5004, 0.6064], ["N", 0.5023, 0.8331, 0.6056], ["N", 0.4989, 0.3334, 0.6067], ["N", 0.6685, 0.6646, 0.6054], ["N", 0.8365, 0.999, 0.6053], ["N", 0.6668, 0.1658, 0.6048], ["N", 0.8332, 0.4981, 0.6048], ["N", 0.9996, 0.8299, 0.6074], ["N", 0.9976, 0.3299, 0.6054], ["Ga", 0.168, 0.6677, 0.5636], ["Ga", 0.3318, 0.0003, 0.5631], ["Ga", 0.1675, 0.1669, 0.5623], ["Ga", 0.3328, 0.5005, 0.563], ["Ga", 0.4999, 0.8327, 0.5625], ["Ga", 0.499, 0.333, 0.5629], ["Ga", 0.6673, 0.6662, 0.5625], ["Ga", 0.834, 0.9999, 0.5623], ["Ga", 0.667, 0.1666, 0.562], ["Ga", 0.8335, 0.5003, 0.5621], ["Ga", 0.0002, 0.8326, 0.5635], ["Ga", 0.9997, 0.3329, 0.5624], ["N", 0.0, 0.5, 0.5484], ["N", 0.1667, 0.8333, 0.5484], ["N", 0.0, 0.0, 0.5484], ["N", 0.1667, 0.3333, 0.5484], ["N", 0.3333, 0.6667, 0.5484], ["N", 0.3333, 0.1667, 0.5484], ["N", 0.5, 0.5, 0.5484], ["N", 0.6667, 0.8333, 0.5484], ["N", 0.5, 0.0, 0.5484], ["N", 0.6667, 0.3333, 0.5484], ["N", 0.8333, 0.6667, 0.5484], ["N", 0.8333, 0.1667, 0.5484], ["Ga", 0.0, 0.5, 0.5051], ["Ga", 0.1667, 0.8333, 0.5051], ["Ga", 0.0, 0.0, 0.5051], ["Ga", 0.1667, 0.3333, 0.5051], ["Ga", 0.3333, 0.6667, 0.5051], ["Ga", 0.3333, 0.1667, 0.5051], ["Ga", 0.5, 0.5, 0.5051], ["Ga", 0.6667, 0.8333, 0.5051], ["Ga", 0.5, 0.0, 0.5051], ["Ga", 0.6667, 0.3333, 0.5051], ["Ga", 0.8333, 0.6667, 0.5051], ["Ga", 0.8333, 0.1667, 0.5051], ["N", 0.1667, 0.6667, 0.491], ["N", 0.3333, 1.0, 0.491], ["N", 0.1667, 0.1667, 0.491], ["N", 0.3333, 0.5, 0.491], ["N", 0.5, 0.8333, 0.491], ["N", 0.5, 0.3333, 0.491], ["N", 0.6667, 0.6667, 0.491], ["N", 0.8333, 1.0, 0.491], ["N", 0.6667, 0.1667, 0.491], ["N", 0.8333, 0.5, 0.491], ["N", 0.0, 0.8333, 0.491], ["N", 1.0, 0.3333, 0.491], ["Ga", 0.1667, 0.6667, 0.4477], ["Ga", 0.3333, 1.0, 0.4477], ["Ga", 0.1667, 0.1667, 0.4477], ["Ga", 0.3333, 0.5, 0.4477], ["Ga", 0.5, 0.8333, 0.4477], ["Ga", 0.5, 0.3333, 0.4477], ["Ga", 0.6667, 0.6667, 0.4477], ["Ga", 0.8333, 1.0, 0.4477], ["Ga", 0.6667, 0.1667, 0.4477], ["Ga", 0.8333, 0.5, 0.4477], ["Ga", 0.0, 0.8333, 0.4477], ["Ga", 1.0, 0.3333, 0.4477], ["N", 0.0, 0.5, 0.4336], ["N", 0.1667, 0.8333, 0.4336], ["N", 0.0, 0.0, 0.4336], ["N", 0.1667, 0.3333, 0.4336], ["N", 0.3333, 0.6667, 0.4336], ["N", 0.3333, 0.1667, 0.4336], ["N", 0.5, 0.5, 0.4336], ["N", 0.6667, 0.8333, 0.4336], ["N", 0.5, 0.0, 0.4336], ["N", 0.6667, 0.3333, 0.4336], ["N", 0.8333, 0.6667, 0.4336], ["N", 0.8333, 0.1667, 0.4336], ["Ga", 0.0, 0.5, 0.3904], ["Ga", 0.1667, 0.8333, 0.3904], ["Ga", 0.0, 0.0, 0.3904], ["Ga", 0.1667, 0.3333, 0.3904], ["Ga", 0.3333, 0.6667, 0.3904], ["Ga", 0.3333, 0.1667, 0.3904], ["Ga", 0.5, 0.5, 0.3904], ["Ga", 0.6667, 0.8333, 0.3904], ["Ga", 0.5, 0.0, 0.3904], ["Ga", 0.6667, 0.3333, 0.3904], ["Ga", 0.8333, 0.6667, 0.3904], ["Ga", 0.8333, 0.1667, 0.3904], ["N", 0.1667, 0.6667, 0.3762], ["N", 0.3333, 1.0, 0.3762], ["N", 0.1667, 0.1667, 0.3762], ["N", 0.3333, 0.5, 0.3762], ["N", 0.5, 0.8333, 0.3762], ["N", 0.5, 0.3333, 0.3762], ["N", 0.6667, 0.6667, 0.3762], ["N", 0.8333, 1.0, 0.3762], ["N", 0.6667, 0.1667, 0.3762], ["N", 0.8333, 0.5, 0.3762], ["N", 0.0, 0.8333, 0.3762], ["N", 1.0, 0.3333, 0.3762], ["H", 0.3333, 1.0, 0.3537], ["H", 0.1667, 0.1667, 0.3537], ["H", 0.3333, 0.5, 0.3537], ["H", 0.5, 0.8333, 0.3537], ["H", 0.6667, 0.6667, 0.3537], ["H", 0.6667, 0.1667, 0.3537], ["H", 0.8333, 0.5, 0.3537], ["H", 0.0, 0.8333, 0.3537], ["H", 1.0, 0.3333, 0.3537], ["Ga", 0.9979, 0.5023, 0.001], ["Ga", 0.1655, 0.8324, 0.0006], ["Ga", 0.0025, 0.0001, 0.9995], ["Ga", 0.1674, 0.3333, 0.9991], ["Ga", 0.332, 0.6646, 0.9973], ["Ga", 0.332, 0.1696, 0.9983], ["Ga", 0.5038, 0.504, 0.9981], ["Ga", 0.6683, 0.8372, 0.0027], ["Ga", 0.4968, 0.9974, 0.0006], ["Ga", 0.6644, 0.3322, 0.0019], ["Ga", 0.8347, 0.6732, 0.9992], ["Ga", 0.8342, 0.1691, 0.0007], ["N", 0.1666, 0.666, 0.014], ["N", 0.333, 0.0027, 0.0131], ["N", 0.1665, 0.1669, 0.0141], ["N", 0.3348, 0.4991, 0.0129], ["N", 0.4972, 0.8313, 0.0143], ["N", 0.4986, 0.3348, 0.0137], ["N", 0.6676, 0.6695, 0.0143], ["N", 0.8386, 0.0052, 0.0142], ["N", 0.6654, 0.1645, 0.0147], ["N", 0.8308, 0.5035, 0.0141], ["N", 0.0006, 0.8354, 0.0149], ["N", 0.0009, 0.3353, 0.0137], ["Ga", 0.1673, 0.6667, 0.057], ["Ga", 0.3332, 0.0009, 0.0568], ["Ga", 0.1668, 0.1667, 0.0569], ["Ga", 0.3338, 0.5001, 0.0563], ["Ga", 0.4986, 0.8323, 0.0573], ["Ga", 0.499, 0.3336, 0.0569], ["Ga", 0.6667, 0.6662, 0.0572], ["Ga", 0.8351, 0.0012, 0.0575], ["Ga", 0.6664, 0.166, 0.0576], ["Ga", 0.8332, 0.5013, 0.0573], ["Ga", 0.9998, 0.8336, 0.0574], ["Ga", 0.0007, 0.3336, 0.0571], ["N", 0.0, 0.5, 0.0715], ["N", 0.1667, 0.8333, 0.0715], ["N", 0.0, 0.0, 0.0715], ["N", 0.1667, 0.3333, 0.0715], ["N", 0.3333, 0.6667, 0.0715], ["N", 0.3333, 0.1667, 0.0715], ["N", 0.5, 0.5, 0.0715], ["N", 0.6667, 0.8333, 0.0715], ["N", 0.5, 0.0, 0.0715], ["N", 0.6667, 0.3333, 0.0715], ["N", 0.8333, 0.6667, 0.0715], ["N", 0.8333, 0.1667, 0.0715], ["Ga", 0.0, 0.5, 0.1148], ["Ga", 0.1667, 0.8333, 0.1148], ["Ga", 0.0, 0.0, 0.1148], ["Ga", 0.1667, 0.3333, 0.1148], ["Ga", 0.3333, 0.6667, 0.1148], ["Ga", 0.3333, 0.1667, 0.1148], ["Ga", 0.5, 0.5, 0.1148], ["Ga", 0.6667, 0.8333, 0.1148], ["Ga", 0.5, 0.0, 0.1148], ["Ga", 0.6667, 0.3333, 0.1148], ["Ga", 0.8333, 0.6667, 0.1148], ["Ga", 0.8333, 0.1667, 0.1148], ["N", 0.1667, 0.6667, 0.1289], ["N", 0.3333, 1.0, 0.1289], ["N", 0.1667, 0.1667, 0.1289], ["N", 0.3333, 0.5, 0.1289], ["N", 0.5, 0.8333, 0.1289], ["N", 0.5, 0.3333, 0.1289], ["N", 0.6667, 0.6667, 0.1289], ["N", 0.8333, 1.0, 0.1289], ["N", 0.6667, 0.1667, 0.1289], ["N", 0.8333, 0.5, 0.1289], ["N", 0.0, 0.8333, 0.1289], ["N", 1.0, 0.3333, 0.1289], ["Ga", 0.1667, 0.6667, 0.1721], ["Ga", 0.3333, 1.0, 0.1721], ["Ga", 0.1667, 0.1667, 0.1721], ["Ga", 0.3333, 0.5, 0.1721], ["Ga", 0.5, 0.8333, 0.1721], ["Ga", 0.5, 0.3333, 0.1721], ["Ga", 0.6667, 0.6667, 0.1721], ["Ga", 0.8333, 1.0, 0.1721], ["Ga", 0.6667, 0.1667, 0.1721], ["Ga", 0.8333, 0.5, 0.1721], ["Ga", 0.0, 0.8333, 0.1721], ["Ga", 1.0, 0.3333, 0.1721], ["N", 0.0, 0.5, 0.1863], ["N", 0.1667, 0.8333, 0.1863], ["N", 0.0, 0.0, 0.1863], ["N", 0.1667, 0.3333, 0.1863], ["N", 0.3333, 0.6667, 0.1863], ["N", 0.3333, 0.1667, 0.1863], ["N", 0.5, 0.5, 0.1863], ["N", 0.6667, 0.8333, 0.1863], ["N", 0.5, 0.0, 0.1863], ["N", 0.6667, 0.3333, 0.1863], ["N", 0.8333, 0.6667, 0.1863], ["N", 0.8333, 0.1667, 0.1863], ["Ga", 0.0, 0.5, 0.2295], ["Ga", 0.1667, 0.8333, 0.2295], ["Ga", 0.0, 0.0, 0.2295], ["Ga", 0.1667, 0.3333, 0.2295], ["Ga", 0.3333, 0.6667, 0.2295], ["Ga", 0.3333, 0.1667, 0.2295], ["Ga", 0.5, 0.5, 0.2295], ["Ga", 0.6667, 0.8333, 0.2295], ["Ga", 0.5, 0.0, 0.2295], ["Ga", 0.6667, 0.3333, 0.2295], ["Ga", 0.8333, 0.6667, 0.2295], ["Ga", 0.8333, 0.1667, 0.2295], ["N", 0.1667, 0.6667, 0.2437], ["N", 0.3333, 1.0, 0.2437], ["N", 0.1667, 0.1667, 0.2437], ["N", 0.3333, 0.5, 0.2437], ["N", 0.5, 0.8333, 0.2437], ["N", 0.5, 0.3333, 0.2437], ["N", 0.6667, 0.6667, 0.2437], ["N", 0.8333, 1.0, 0.2437], ["N", 0.6667, 0.1667, 0.2437], ["N", 0.8333, 0.5, 0.2437], ["N", 0.0, 0.8333, 0.2437], ["N", 1.0, 0.3333, 0.2437], ["H", 0.3333, 1.0, 0.2662], ["H", 0.1667, 0.1667, 0.2662], ["H", 0.3333, 0.5, 0.2662], ["H", 0.5, 0.8333, 0.2662], ["H", 0.6667, 0.6667, 0.2662], ["H", 0.6667, 0.1667, 0.2662], ["H", 0.8333, 0.5, 0.2662], ["H", 0.0, 0.8333, 0.2662], ["H", 1.0, 0.3333, 0.2662], ["O", 0.4261, 0.5528, 0.8374], ["O", 0.0499, 0.6862, 0.9113], ["Ta", 0.6496, 0.9939, 0.9394], ["Ta", 0.0147, 0.8176, 0.933], ["Dy", 0.0194, 0.2938, 0.7492], ["Dy", 0.2563, 0.084, 0.869], ["O", 0.1576, 0.2761, 0.8488], ["Dy", 0.675, 0.9058, 0.7438], ["O", 0.5172, 0.8665, 0.7753], ["O", 0.1605, 0.8362, 0.8543], ["O", 0.7219, 0.7421, 0.7121], ["Ta", 0.5384, 0.6865, 0.6831], ["O", 0.976, 0.383, 0.9105], ["O", 0.025, 0.0006, 0.958], ["O", 0.0291, 0.2915, 0.799], ["O", 0.1391, 0.299, 0.6589], ["O", 0.3191, 0.7387, 0.8844], ["O", 0.5647, 0.9491, 0.8474], ["O", 0.7908, 0.123, 0.6592], ["O", 0.0364, 0.181, 0.9045], ["Ta", 0.6795, 0.5972, 0.7421], ["O", 0.8475, 0.7151, 0.9592], ["O", 0.1165, 0.853, 0.7257], ["O", 0.3103, 0.2576, 0.9033], ["O", 0.0302, 0.0163, 0.6597], ["O", 0.7318, 0.3767, 0.79], ["O", 0.181, 0.3244, 0.716], ["O", 0.6858, 0.1552, 0.911], ["O", 0.497, 0.0135, 0.6585], ["O", 0.4769, 0.5318, 0.7174], ["Dy", 0.6914, 0.2621, 0.7479], ["O", 0.8461, 0.1691, 0.8626], ["O", 0.0361, 0.6545, 0.8011], ["Dy", 0.6649, 0.7073, 0.9275], ["O", 0.5418, 0.5198, 0.9579], ["O", 0.8542, 0.7462, 0.9038], ["Dy", 0.5189, 0.2639, 0.8093], ["O", 0.5053, 0.802, 0.7118], ["O", 0.3284, 0.029, 0.7573], ["O", 0.8366, 0.6333, 0.6618], ["O", 0.6241, 0.7005, 0.7688], ["O", 0.1742, 0.8393, 0.6642], ["O", 0.6588, 0.3131, 0.9611], ["Ta", 0.0493, 0.6788, 0.7557], ["Ta", 0.3785, 0.4329, 0.8692], ["Ta", 0.8514, 0.4892, 0.6862], ["O", 0.4137, 0.2954, 0.8507], ["O", 0.2465, 0.7636, 0.759], ["O", 0.6889, 0.8701, 0.9623], ["O", 0.3531, 0.0146, 0.8195], ["O", 0.6721, 0.3215, 0.6596], ["O", 0.2855, 0.47, 0.7666], ["O", 0.0475, 0.0309, 0.7131], ["O", 0.9899, 0.6134, 0.7118], ["O", 0.0762, 0.8743, 0.7792], ["Dy", 0.9257, 0.4238, 0.809], ["O", 0.3024, 0.2567, 0.7937], ["O", 0.8767, 0.7045, 0.8385], ["Ta", 0.8183, 0.3419, 0.9367], ["O", 0.0847, 0.0162, 0.8284], ["O", 0.3805, 0.7037, 0.6632], ["Ta", 0.0308, 0.3154, 0.8759], ["O", 0.4952, 0.5301, 0.6595], ["Ta", 0.1538, 0.1662, 0.9336], ["Dy", 0.8854, 0.5914, 0.8798], ["Ta", 0.3564, 0.3849, 0.7419], ["Dy", 0.5136, 0.3504, 0.9305], ["Ta", 0.6539, 0.1196, 0.868], ["O", 0.7433, 0.4247, 0.9102], ["O", 0.4976, 0.977, 0.9593], ["Ta", 0.1698, 0.1848, 0.684], ["O", 0.3003, 0.1965, 0.7254], ["O", 0.2303, 0.4563, 0.889], ["Dy", 0.4293, 0.6518, 0.795], ["O", 0.1416, 0.8184, 0.9608], ["O", 0.8596, 0.6649, 0.7561], ["O", 0.555, 0.1153, 0.7819], ["O", 0.3339, 0.7717, 0.8165], ["O", 0.9925, 0.4788, 0.7592], ["O", 0.5297, 0.5219, 0.8958], ["O", 0.9725, 0.4791, 0.6587], ["Ta", 0.1273, 0.192, 0.8086], ["O", 0.6638, 0.2618, 0.846], ["Ta", 0.6672, 0.1622, 0.6783], ["Ta", 0.0441, 0.8167, 0.8216], ["O", 0.3288, 0.1928, 0.9575], ["Dy", 0.1906, 0.5973, 0.9215], ["Ta", 0.1581, 0.0209, 0.7473], ["O", 0.6785, 0.8189, 0.6592], ["Ta", 0.3613, 0.8616, 0.8548], ["O", 0.1502, 0.2998, 0.9587], ["O", 0.7035, 0.4633, 0.7165], ["O", 0.8031, 0.1375, 0.7492], ["O", 0.3153, 0.1843, 0.6629], ["O", 0.8098, 0.1693, 0.9586], ["O", 0.0586, 0.1044, 0.769], ["Dy", 0.3594, 0.8681, 0.693], ["O", 0.622, 0.8761, 0.9084], ["O", 0.9957, 0.4531, 0.8558], ["O", 0.5275, 0.4163, 0.7617], ["O", 0.814, 0.308, 0.7039], ["Dy", 0.9857, 0.8303, 0.687], ["O", 0.5612, 0.0763, 0.7129], ["O", 0.3191, 0.6478, 0.958], ["Ta", 0.3919, 0.936, 0.7845], ["O", 0.1321, 0.9878, 0.9103], ["O", 0.4322, 0.0411, 0.8771], ["O", 0.9597, 0.4775, 0.9607]]}, "definitions": "The barrier for holes is the channel's valence edge less the insulator's, and that for electrons is the insulator's conduction edge less the channel's. By our own rule, the glass's valence edge passes over one filled level for every 20 anions, which in oxides usually puts it 0.2 to 0.7 eV under the highest, and with nitrogen can put it further. Its conduction edge passes over up to as many empty levels that are spread over fewer than ten atoms.", "run_times": ["r²SCAN and HSE06 on the channel's crystal in our DFT code (4 atoms): 11 s on 16 vCPUs (Intel Xeon).", "melt, quench and vibrations of the glass with PET-MAD, 6 runs (93 atoms): 1,343 to 2,155 s each on 4 vCPUs (AMD EPYC).", "r²SCAN relaxation of the glass in our DFT code, 6 runs (93 atoms): 147 to 464 s each on 16 vCPUs (AMD EPYC, Intel Xeon).", "levels of the glass in our DFT code, once with HSE06 and twice with dielectric-dependent PBE0, 6 runs (93 atoms): 203 to 456 s each on 16 vCPUs (AMD EPYC, Intel Xeon).", "melt and quench of the insulator on the channel with PET-MAD, 10 runs (276 atoms): 1,276 to 2,530 s each on 16 vCPUs (AMD EPYC).", "r²SCAN relaxation of the stack in our DFT code, 10 runs (366 atoms): 331 to 1,063 s each on 16 vCPUs (AMD EPYC, Intel Xeon)."]}